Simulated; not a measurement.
{"formula": "MgC2", "space_group": "P4_2/mnm", "property": "infrared spectrum", "method": {"name": "r²SCAN, from the harmonic vibrations at Γ and the Born charges", "program": "dft", "known_error": "In our tests of r²SCAN on 200 measured infrared and Raman lines of 41 crystals, half of the frequencies were within 1.6% and nine in ten within 7%, soft ones worst, but no intensity was compared with a measurement."}, "notes": ["By symmetry, the optical modes are A1g + B1g + B2g + Eg, seen in Raman spectra alone; A2u + 3Eu, seen in infrared spectra alone; and A2g + 2B1u, seen in neither.", "Only a few kinds of bond are examined in naming a mode's motion, so it may also stretch others.", "The lines are at their harmonic, transverse frequencies, and a negative one is imaginary. Stability away from Γ wasn't calculated. Intensities are areas, averaged over directions and for a mole of the formula as it's written. A relative one has the largest as 100, and is null where symmetry forbids the line. Brackets give the direction of the field that is absorbed. Only the main shares of the kinetic energy are given.", "The remaining notes are on the crystal's structure and ground state.", "The gap in r²SCAN is typically 20 to 30% too narrow, by our tests."], "caution": "Some of these results are doubtful; see the notes after them.", "values": {"infrared_active_lines": 4, "strongest_line_cm-1": null, "as_calculated_for_the_unstable_structure": {"strongest_line_cm-1": 214, "its_intensity_km_per_mol": 458, "total_intensity_km_per_mol": 1124, "highest_polar_longitudinal_frequency_cm-1": 573, "lines": [{"frequency_cm-1": -110, "symmetry": "Eu (⊥ c)", "relative_intensity": 81, "raman_active": false, "kinetic_energy": "Mg 66%, C 34%"}, {"frequency_cm-1": 162, "symmetry": "Eu (⊥ c)", "relative_intensity": 8, "raman_active": false, "kinetic_energy": "C 66%, Mg 34%", "motion": "shifts C₂ groups"}, {"frequency_cm-1": 193, "symmetry": "B1u", "relative_intensity": null, "raman_active": false, "kinetic_energy": "Mg 100%", "motion": "stretches Mg–C"}, {"frequency_cm-1": 214, "symmetry": "A2u (∥ c)", "relative_intensity": 100, "raman_active": false, "kinetic_energy": "C 50%, Mg 50%", "motion": "stretches Mg–C"}, {"frequency_cm-1": 345, "symmetry": "B1g", "relative_intensity": null, "raman_active": true, "kinetic_energy": "C 100%", "motion": "turns C₂ groups"}, {"frequency_cm-1": 355, "symmetry": "Eg", "relative_intensity": null, "raman_active": true, "kinetic_energy": "C 100%", "motion": "turns C₂ groups"}, {"frequency_cm-1": 382, "symmetry": "A2g", "relative_intensity": null, "raman_active": false, "kinetic_energy": "C 100%", "motion": "turns C₂ groups"}, {"frequency_cm-1": 406, "symmetry": "B1u", "relative_intensity": null, "raman_active": false, "kinetic_energy": "C 100%", "motion": "shifts C₂ groups"}, {"frequency_cm-1": 526, "symmetry": "Eu (⊥ c)", "relative_intensity": 57, "raman_active": false, "kinetic_energy": "C 50%, Mg 50%", "motion": "stretches Mg–C"}, {"frequency_cm-1": 1971, "symmetry": "A1g", "relative_intensity": null, "raman_active": true, "kinetic_energy": "C 100%", "motion": "stretches C–C"}, {"frequency_cm-1": 1978, "symmetry": "B2g", "relative_intensity": null, "raman_active": true, "kinetic_energy": "C 100%", "motion": "stretches C–C"}]}}, "structure": {"cell": {"a": 3.936, "c": 4.935}, "sites": [["Mg", "2a", 0, 0, 0], ["C", "4f", 0.3882, 0.3882, 0]], "relaxed_in": "r²SCAN", "starting_structure": "a calculated one from the Materials Project"}, "ground_state": {"method": "r²SCAN", "program": "dft", "energy_above_hull_meV_per_atom": 310, "magnetic_order": "none"}, "notes_on_the_results": {"notes": ["The second strongest line, at 110i cm⁻¹, is 81% as strong as the strongest, so a small error could make them change places. No line or strength counts as a value, since the structure is unstable.", "The Born charges, as means over directions and each element's atoms, are 2.14 for Mg and −1.07 for C.", "An imaginary frequency means that in r²SCAN the crystal would distort along that vibration. Moving the atoms along the vibration at 110i cm⁻¹ would lower the space group to Amm2 or Pmn2_1, or further, depending on how its components are combined."]}, "run_times": {"this_property": ["r²SCAN DFPT Γ-point phonons, permittivity and Born charges with their ground state (6 atoms, 108 k-points, further k-points of its own for the field's response): 18 s on 4 vCPUs (AMD EPYC)."]}}